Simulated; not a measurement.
{"material": "amorphous SiO₂/largely crystalline HfO₂ with an oxide layer of 75% Rb and 25% Ti", "family": "dipole layers between amorphous silica and largely crystalline hafnia", "design": {"dopant": "Ti", "codopant": "Rb", "share": 75}, "added_cations_1e14_per_cm2": {"Rb": 5.44, "Ti": 1.81}, "method": "Learned potentials made this structure. NEP89 quenched the two films, and PET-MAD relaxed them, and then, with every mass set to 25 u, melted the middle of the stack at 5000 K, held it at 3200 K for 4.5 ps, cooled it to 1400 K in 9 ps and then to 100 K, and relaxed it. r²SCAN at 500 eV (PAW, Γ point, dipole correction) then relaxed it for up to 12 steps, towards 0.12 eV/Å. Atoms tagged 0 stayed where the potentials put them, and those tagged 2 moved as one body. The undoped stacks' and crystalline oxides' values were calculated beforehand in the DFT code, with the same PAW files. A threshold shift is the vacuum step of a blank, which is the same stack with a layer of HfO₂, less this stack's.", "check_against_measurements": "This method missed its check: for six elements, differences between mean shifts were 0.32 V off, where 0.25 was allowed and predicting no change gives 0.44. That supports a large change's direction, and not its size. The other quantities are unchecked. No measured shift was compared for Rb. Measured with Ti alone, in other stacks: about +0.25 V for 1 nm of its oxide (Maeng et al., Applied Physics Letters 96, 082905, 2010).", "limits": "There is no silicon channel, gate metal or fixed charge, and the layer was put at the interface by hand. The potentials have no explicit long-range electrostatics. PET-MAD's energies favour large dipoles more than r²SCAN's do, so it probably exaggerates differences between layers. The slab's free faces can set its gap. The melt's height is fixed by an assumed volume for each oxide, which the added thickness mostly repeats.", "note": "This is one small glass. Its step scatters from glass to glass by 0.6 to 1.2 V, depending on the layer, so only the mean of many is a prediction. A state's shares are as the DFT code divides it among the atoms, and another division would give other shares.", "zero_of_the_shifts": "The blank only adds HfO₂ to HfO₂, which should shift nothing, yet its vacuum step lies 0.26 ± 0.05 V from that of the stack with no layer, for an unknown cause. So the zero of these shifts is unsure by about that much, and those from the blank were mostly more negative than the measured ones.", "threshold_shift_of_all_cells_V": {"mean": -1.564, "standard_error": 0.106, "cells": 126, "mean_from_the_stack_with_no_layer": -1.302}, "r2SCAN": {"vacuum_step_hafnia_less_silica_eV": 1.115, "slab_gap_eV": 3.088, "highest_filled_state_shares": {"O": 0.94, "Si": 0.0, "Hf": 0.05, "Rb": 0.0, "Ti": 0.0}, "lowest_empty_state_shares": {"O": 0.67, "Si": 0.29, "Hf": 0.0, "Rb": 0.03, "Ti": 0.0}, "threshold_shift_V": -1.849, "largest_force_left_eV_per_angstrom": 0.086, "dopants": {"Rb": {"effective_coordination_number": 5.62, "oxygen_bond_angstrom": 2.952, "share_of_its_oxygens_on_Si": 0.6, "share_of_its_oxygens_on_Hf": 0.48}, "Ti": {"effective_coordination_number": 4.04, "oxygen_bond_angstrom": 1.851, "share_of_its_oxygens_on_Si": 0.5, "share_of_its_oxygens_on_Hf": 0.5}}, "Si_O_Si_bridges": 43, "oxygens_on_one_Si": 10, "O_O_bonds": 0}, "structure_from_the_learned_potentials": {"cell_angstrom": [10.5, 10.5, 29.0], "elements": "O O Si O O O O O O O Si O O O Si Si O O Si Si O O Si Si O O Si O Si Si O Si Si Si Si Si O Si Si O Si O Si O O O O O Si O O O O O O Si O O O O O O O Si O O Si O O O O O O Hf Hf Hf O O O Hf O O O O O Hf O O O Hf Hf Hf O O O Hf O O O O O Hf O O O O O O O Hf O O O O Hf O Hf O O Hf Hf O O O Hf O O O O O Hf O Hf Hf Hf Hf O Hf O O O Hf O Hf O O O O Rb Ti O Rb Ti Rb Rb O Rb Rb O", "tags": "101000101101001011110110100000111000111111111010111100001000001000010111221122212111221111121222212112122121221211111212211122222221111211122221111111111111111", "positions_angstrom": [[8.469, 8.925, 9.854], [10.096, 2.97, 5.952], [1.159, 9.696, 11.098], [10.276, 7.886, 8.075], [8.275, 9.634, 7.432], [0.673, 5.413, 7.194], [8.131, 4.404, 10.365], [6.567, 9.819, 5.287], [1.271, 6.434, 9.665], [6.503, 0.782, 16.618], [7.968, 6.648, 6.301], [4.647, 5.846, 14.785], [10.433, 0.871, 7.497], [6.603, 4.826, 8.293], [6.452, 7.214, 11.804], [10.237, 1.318, 5.942], [4.896, 3.683, 13.006], [0.747, 0.608, 11.852], [9.756, 1.263, 11.986], [1.779, 5.058, 10.334], [8.426, 7.992, 5.445], [2.911, 5.092, 11.539], [9.651, 1.812, 15.059], [3.906, 7.888, 7.851], [6.473, 5.96, 12.784], [9.047, 0.356, 5.318], [1.273, 0.52, 8.328], [5.052, 3.951, 6.472], [8.095, 9.594, 5.819], [8.754, 8.41, 8.384], [5.406, 4.415, 10.543], [4.23, 9.114, 10.856], [3.071, 2.735, 9.454], [2.573, 0.771, 5.788], [4.541, 2.48, 6.922], [5.128, 10.182, 5.952], [2.642, 9.183, 11.468], [5.307, 1.873, 16.64], [8.861, 9.003, 11.425], [7.745, 8.159, 12.217], [6.725, 5.091, 9.886], [4.986, 10.476, 10.939], [4.23, 4.03, 11.598], [2.53, 4.23, 9.151], [5.032, 8.006, 11.829], [2.347, 10.496, 7.223], [5.679, 3.255, 15.819], [4.578, 6.407, 7.702], [9.544, 3.682, 10.007], [0.371, 4.308, 10.726], [6.735, 6.652, 10.297], [9.434, 2.194, 10.675], [7.896, 7.128, 7.87], [5.435, 1.147, 6.634], [3.135, 2.264, 6.126], [9.962, 4.317, 6.914], [8.648, 0.057, 11.86], [4.354, 2.448, 8.529], [2.32, 7.533, 7.612], [6.473, 6.124, 5.944], [8.878, 5.3, 6.191], [1.109, 0.936, 5.107], [4.09, 8.449, 9.355], [0.96, 6.769, 8.088], [9.624, 3.639, 8.361], [4.681, 8.892, 6.837], [5.628, 5.337, 7.095], [1.827, 1.793, 9.119], [3.78, 10.468, 5.028], [10.45, 8.664, 11.556], [3.522, 2.664, 11.003], [0.996, 9.926, 9.487], [5.611, 5.696, 21.961], [6.866, 2.194, 23.543], [7.862, 4.228, 16.99], [6.05, 2.378, 19.878], [8.334, 5.698, 22.148], [5.611, 2.195, 21.96], [5.574, 0.446, 23.917], [3.045, 7.681, 18.742], [5.572, 7.451, 23.917], [1.934, 10.038, 17.044], [9.871, 1.932, 18.065], [7.363, 5.259, 15.284], [0.319, 3.947, 23.909], [9.45, 7.447, 22.436], [0.66, 1.29, 15.269], [2.121, 9.431, 19.473], [4.361, 3.686, 20.341], [3.294, 0.35, 18.257], [8.229, 0.833, 17.787], [6.868, 9.193, 23.543], [7.056, 0.345, 19.441], [3.086, 2.198, 22.157], [5.614, 9.192, 21.959], [9.448, 3.947, 22.435], [0.32, 0.446, 23.91], [6.77, 7.55, 19.501], [8.336, 9.196, 22.149], [2.132, 1.841, 19.084], [9.081, 3.18, 15.684], [4.198, 7.45, 22.447], [9.572, 7.481, 20.331], [8.015, 7.445, 23.966], [2.76, 3.947, 23.969], [4.335, 7.574, 20.36], [5.572, 3.949, 23.918], [3.345, 7.173, 16.816], [8.013, 3.947, 23.961], [1.61, 9.196, 23.542], [9.546, 3.873, 20.358], [0.318, 7.447, 23.91], [4.54, 9.2, 18.265], [0.274, 8.741, 15.282], [5.8, 5.824, 19.789], [3.888, 5.68, 18.832], [0.223, 2.312, 19.758], [0.362, 5.691, 21.953], [9.19, 5.393, 17.926], [1.612, 5.694, 23.541], [6.867, 5.697, 23.542], [3.046, 4.111, 16.874], [4.5, 0.473, 20.269], [9.663, 9.614, 17.94], [9.449, 0.448, 22.437], [3.083, 9.199, 22.157], [2.759, 0.447, 23.972], [3.084, 5.698, 22.155], [0.358, 2.195, 21.955], [8.015, 0.445, 23.964], [4.2, 0.448, 22.448], [9.947, 0.441, 20.318], [4.406, 5.511, 16.748], [0.159, 9.105, 19.7], [5.779, 9.276, 19.879], [4.2, 3.949, 22.446], [1.264, 4.274, 19.339], [3.048, 3.669, 18.83], [3.958, 1.037, 16.271], [0.36, 9.192, 21.955], [8.332, 2.196, 22.148], [1.612, 2.196, 23.541], [2.758, 7.447, 23.97], [10.255, 5.669, 19.614], [4.759, 2.237, 18.22], [9.434, 1.97, 13.391], [1.114, 7.086, 18.867], [6.206, 5.399, 17.718], [0.722, 6.069, 16.022], [0.271, 10.1, 16.292], [8.901, 0.515, 15.76], [6.273, 0.806, 13.448], [5.983, 4.878, 14.188], [3.188, 8.946, 14.732], [2.673, 2.75, 14.474], [7.361, 2.661, 18.179], [7.705, 7.838, 16.72], [6.851, 1.066, 9.369], [6.83, 4.173, 20.14]]}, "structure_after_r2SCAN": {"cell_angstrom": [10.5, 10.5, 29.0], "elements": "O O Si O O O O O O O Si O O O Si Si O O Si Si O O Si Si O O Si O Si Si O Si Si Si Si Si O Si Si O Si O Si O O O O O Si O O O O O O Si O O O O O O O Si O O Si O O O O O O Hf Hf Hf O O O Hf O O O O O Hf O O O Hf Hf Hf O O O Hf O O O O O Hf O O O O O O O Hf O O O O Hf O Hf O O Hf Hf O O O Hf O O O O O Hf O Hf Hf Hf Hf O Hf O O O Hf O Hf O O O O Rb Ti O Rb Ti Rb Rb O Rb Rb O", "tags": "101000101101001011110110100000111000111111111010111100001000001000010111221122212111221111121222212112122121221211111212211122222221111211122221111111111111111", "positions_angstrom": [[8.451, 8.929, 9.848], [10.096, 2.97, 5.952], [1.069, 9.759, 11.116], [10.276, 7.886, 8.075], [8.275, 9.634, 7.432], [0.673, 5.413, 7.194], [8.125, 4.469, 10.355], [6.567, 9.819, 5.287], [1.231, 6.431, 9.659], [5.978, 1.216, 16.512], [7.968, 6.648, 6.301], [4.286, 6.163, 14.564], [10.433, 0.871, 7.497], [6.603, 4.826, 8.293], [6.355, 7.238, 11.761], [10.237, 1.318, 5.942], [4.747, 3.742, 13.021], [0.619, 0.661, 11.882], [9.612, 1.321, 11.98], [1.75, 5.051, 10.306], [8.426, 7.992, 5.445], [2.878, 5.132, 11.492], [9.211, 2.277, 14.971], [3.906, 7.888, 7.851], [6.282, 5.944, 12.661], [9.047, 0.356, 5.318], [1.273, 0.52, 8.328], [5.052, 3.951, 6.472], [8.095, 9.594, 5.819], [8.754, 8.41, 8.384], [5.386, 4.377, 10.515], [4.147, 9.184, 10.83], [3.064, 2.747, 9.446], [2.573, 0.771, 5.788], [4.541, 2.48, 6.922], [5.128, 10.182, 5.952], [2.563, 9.257, 11.455], [4.798, 2.332, 16.502], [8.789, 9.023, 11.439], [7.686, 8.132, 12.186], [6.69, 5.111, 9.893], [4.848, 10.576, 10.847], [4.19, 4.066, 11.584], [2.504, 4.234, 9.113], [4.988, 8.11, 11.772], [2.347, 10.496, 7.223], [5.274, 3.68, 15.678], [4.578, 6.407, 7.702], [9.506, 3.691, 10.002], [0.35, 4.29, 10.713], [6.641, 6.686, 10.239], [9.358, 2.186, 10.6], [7.896, 7.128, 7.87], [5.435, 1.147, 6.634], [3.135, 2.264, 6.126], [9.962, 4.317, 6.914], [8.543, 0.08, 11.852], [4.354, 2.448, 8.529], [2.32, 7.533, 7.612], [6.473, 6.124, 5.944], [8.878, 5.3, 6.191], [1.109, 0.936, 5.107], [4.03, 8.477, 9.341], [0.96, 6.769, 8.088], [9.624, 3.639, 8.361], [4.681, 8.892, 6.837], [5.628, 5.337, 7.095], [1.836, 1.796, 9.095], [3.78, 10.468, 5.028], [10.384, 8.703, 11.572], [3.472, 2.7, 10.995], [0.936, 9.961, 9.496], [4.965, 6.279, 21.762], [6.22, 2.777, 23.343], [7.394, 4.699, 16.922], [5.437, 2.928, 19.708], [7.688, 6.281, 21.948], [4.966, 2.778, 21.761], [4.928, 1.028, 23.718], [2.455, 8.28, 18.477], [4.926, 8.034, 23.718], [1.425, 10.404, 16.913], [9.208, 2.622, 17.889], [6.961, 5.77, 15.25], [-0.327, 4.53, 23.71], [8.804, 8.029, 22.236], [0.218, 1.812, 15.299], [1.563, 10.021, 19.342], [3.744, 4.282, 20.119], [2.72, 0.913, 18.126], [7.687, 1.33, 17.701], [6.222, 9.776, 23.343], [6.461, 0.86, 19.311], [2.44, 2.78, 21.957], [4.968, 9.774, 21.76], [8.802, 4.529, 22.235], [-0.326, 1.029, 23.71], [6.147, 8.083, 19.331], [7.69, 9.778, 21.949], [1.51, 2.426, 18.817], [8.548, 3.662, 15.424], [3.552, 8.032, 22.248], [8.981, 8.066, 20.131], [7.369, 8.027, 23.766], [2.114, 4.529, 23.77], [3.687, 8.144, 20.147], [4.926, 4.532, 23.718], [2.808, 7.734, 16.536], [7.367, 4.529, 23.762], [0.965, 9.778, 23.343], [8.956, 4.468, 20.159], [-0.328, 8.029, 23.71], [3.966, 9.763, 18.064], [-0.27, 9.255, 15.059], [5.171, 6.351, 19.605], [3.295, 6.266, 18.584], [-0.368, 2.913, 19.573], [-0.284, 6.273, 21.754], [8.678, 5.941, 17.768], [0.966, 6.277, 23.342], [6.221, 6.279, 23.343], [2.518, 4.675, 16.624], [3.872, 1.048, 20.051], [9.14, 10.162, 17.779], [8.803, 1.03, 22.237], [2.438, 9.782, 21.957], [2.113, 1.03, 23.772], [2.438, 6.281, 21.956], [-0.288, 2.777, 21.755], [7.369, 1.028, 23.765], [3.554, 1.03, 22.249], [9.322, 1.033, 20.083], [3.864, 6.092, 16.532], [-0.391, 9.678, 19.56], [5.168, 9.803, 19.7], [3.554, 4.532, 22.246], [0.709, 4.859, 19.174], [2.458, 4.245, 18.59], [3.439, 1.543, 16.077], [-0.285, 9.774, 21.755], [7.686, 2.778, 21.949], [0.967, 2.779, 23.342], [2.112, 8.029, 23.771], [9.72, 6.261, 19.475], [4.17, 2.765, 18.026], [9.182, 2.189, 13.255], [0.539, 7.686, 18.67], [5.649, 5.874, 17.544], [0.134, 6.578, 15.774], [-0.233, 10.553, 16.156], [8.405, 1.01, 15.636], [6.115, 1.113, 13.551], [5.652, 5.101, 14.223], [2.716, 9.626, 14.615], [2.199, 3.266, 14.296], [6.735, 3.143, 18.03], [7.239, 8.278, 16.683], [6.814, 1.066, 9.427], [6.219, 4.716, 19.969]]}, "run_times": ["melt and quench of 2 cells with the learned potential PET-MAD, 64 runs (159 atoms): 2,963 to 5,869 s each on 4 vCPUs (AMD EPYC, Intel Xeon).", "r²SCAN relaxation, 126 runs (159 atoms): 98 to 1,283 s each on 16 vCPUs (AMD EPYC, Intel Xeon).", "HSE06 single point, 4 runs (159 atoms): 597 to 708 s each on 16 vCPUs (AMD EPYC)."]}